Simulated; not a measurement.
{"formula": "PdRhF6", "space_group": "R-3", "property": "phonon spectrum", "method": {"name": "harmonic phonons by finite displacements in r²SCAN", "program": "The DFT code for the forces and phonopy 4.13 for the interpolation, with our own scripts for the force constants and sums", "known_error": "In our tests of r²SCAN on magnetic insulators, mostly with a U, the highest optical frequency at Γ, without any longitudinal shift, was typically 1% from the measured one and at worst 35% (17 crystals), and the entropy, which lacks the spins' part, up to 22% too low (4)."}, "notes": ["The force constants are from frozen waves at 8 distinct wavevectors, on a superlattice that is at least 9 Å across. The softest waves were calculated again with more k-points.", "Its magnetic state has less symmetry than its space group, as has any distortion that comes with it, which can split modes, and where it makes two kinds of one named point, the softer is listed.", "The sums over the modes are given whether or not the crystal survives to each temperature, and leave out anharmonicity, thermal expansion and the spins' part.", "An instability between the calculated wavevectors could be missed, as could a weak one to a uniform strain.", "The Debye temperature is that of a Debye spectrum with the same mean frequency, and can lie far from the usual one, which rests on the sound waves.", "The dispersion's lines are in the reciprocal axes of the conventional cell, and run from Γ up to the wave that doubles the primitive cell. A point with * is interpolated, which is least sure for the lowest branches, and can make a real mode imaginary. On a superlattice under 10 Å across, a low mode with * can be off by half or more, as one was in our test of HfVGe. The moments make some equivalent directions unlike. Each line is only one of those, and its indices don't say which. Here the interpolation may well make the lowest modes too soft. Without the LO–TO splitting, its longitudinal modes may be too low at ζ = 0, and any interpolated point is less sure.", "Wavevectors q are in the reciprocal axes of the conventional cell.", "The remaining notes are on the crystal's structure and ground state.", "r²SCAN can choose the wrong magnetic order, or give one to a crystal that really has none."], "caution": "Some of these results are doubtful; see the notes after them.", "values": {"has_imaginary_modes": false, "highest_frequency_cm-1": 566, "optical_frequencies_at_gamma_cm-1": [144, 162, 181, 197, 202, 216, 229, 231, 261, 270, 289, 300, 357, 433, 438, 452, 469, 514, 529, 542, 545], "frequencies_at_zone_boundary_cm-1": {"q = (0, 0, 3/2)": [43, 105, 107, 115, 133, 154, 177, 196, 200, 211, 218, 238, 312, 313, 344, 359, 381, 398, 448, 466, 511, 538, 550, 553], "q = (1/2, 0, 1/2)": [70, 108, 110, 119, 126, 146, 170, 182, 189, 231, 238, 239, 309, 310, 327, 367, 370, 406, 438, 477, 514, 537, 551, 553], "q = (0, 1/2, 1)": [74, 75, 103, 122, 133, 154, 176, 198, 212, 225, 236, 240, 277, 284, 306, 368, 427, 440, 461, 472, 513, 542, 543, 550]}, "dispersion_cm-1": {"(ζ, 0, 0)": {"ζ = 0": [0, 0, 0, 144, 162, 181, 197, 202, 216, 229, 231, 261, 270, 289, 300, 357, 433, 438, 452, 469, 514, 529, 542, 545], "ζ = 3/8*": [53, 72, 103, 135, 152, 156, 166, 194, 202, 220, 237, 244, 279, 306, 334, 361, 396, 401, 458, 473, 509, 529, 540, 557], "ζ = 3/4*": [66, 78, 122, 127, 142, 155, 164, 194, 203, 213, 235, 252, 291, 311, 318, 344, 383, 448, 455, 474, 514, 533, 545, 565], "ζ = 9/8*": [39, 66, 113, 125, 142, 173, 177, 190, 196, 213, 228, 248, 284, 307, 344, 358, 396, 409, 443, 471, 509, 536, 540, 555], "ζ = 3/2": [87, 96, 117, 117, 136, 170, 172, 180, 194, 231, 250, 255, 273, 278, 282, 353, 429, 449, 467, 474, 513, 535, 541, 547]}, "(ζ, ζ, 0)": {"ζ = 0": [0, 0, 0, 144, 162, 181, 197, 202, 216, 229, 231, 261, 270, 289, 300, 357, 433, 438, 452, 469, 514, 529, 542, 545], "ζ = 1/6*": [25, 75, 80, 141, 158, 167, 185, 191, 206, 219, 237, 249, 281, 299, 323, 351, 408, 424, 444, 480, 512, 528, 535, 554], "ζ = 1/4*": [49, 107, 110, 127, 139, 147, 176, 190, 202, 230, 238, 247, 275, 309, 316, 363, 393, 424, 443, 481, 514, 527, 534, 556], "ζ = 1/3*": [76, 104, 115, 128, 134, 141, 173, 187, 198, 236, 241, 249, 266, 300, 323, 348, 405, 433, 451, 478, 515, 530, 536, 554], "ζ = 1/2": [87, 94, 113, 114, 132, 175, 176, 183, 194, 233, 237, 251, 271, 275, 306, 358, 434, 445, 462, 471, 514, 538, 542, 546]}, "(0, 0, ζ)": {"ζ = 0": [0, 0, 0, 144, 162, 181, 197, 202, 216, 229, 231, 261, 270, 289, 300, 357, 433, 438, 452, 469, 514, 529, 542, 545], "ζ = 3/8*": [14, 28, 38, 144, 155, 180, 196, 201, 215, 222, 230, 255, 275, 297, 308, 354, 423, 435, 453, 469, 512, 530, 544, 546], "ζ = 3/4*": [28, 56, 75, 138, 143, 178, 191, 200, 208, 217, 221, 246, 286, 314, 326, 345, 405, 422, 452, 468, 511, 533, 548, 550], "ζ = 9/8*": [38, 83, 107, 120, 132, 171, 180, 198, 201, 212, 218, 240, 299, 323, 337, 349, 389, 407, 449, 467, 511, 536, 550, 552], "ζ = 3/2": [43, 105, 107, 115, 133, 154, 177, 196, 200, 211, 218, 238, 312, 313, 344, 359, 381, 398, 448, 466, 511, 538, 550, 553]}}, "density_of_states": {"bin_width_cm-1": 40, "percent_of_modes": [1, 4, 8, 11, 11, 10, 8, 7, 7, 3, 6, 9, 4, 12, 0]}, "mean_frequency_cm-1": 296, "mean_frequency_by_element_cm-1": {"Pd": 206, "Rh": 256, "F": 318}, "debye_temperature_of_the_mean_frequency_K": 568, "widest_gap_cm-1": 24, "branch_groups": [{"branches": 20, "range_cm-1": [0, 483], "kinetic_energy_percent": {"F": 73, "Pd": 14, "Rh": 13}}, {"branches": 1, "range_cm-1": [507, 516], "kinetic_energy_percent": {"F": 98}}, {"branches": 3, "range_cm-1": [527, 566], "kinetic_energy_percent": {"F": 82, "Rh": 14}}], "zero_point_energy_meV_per_atom": 55.0, "vibrational_free_energy_meV_per_atom": {"50 K": 55, "100 K": 53, "200 K": 42, "298 K": 22, "600 K": -76, "1000 K": -263}, "vibrational_entropy_J_per_K_mol_atoms": {"50 K": 1.7, "100 K": 6.1, "200 K": 15.3, "298 K": 22.8, "600 K": 38.5, "1000 K": 50.8}, "isochoric_heat_capacity_J_per_K_mol_atoms": {"50 K": 3.6, "100 K": 9.4, "200 K": 17.1, "298 K": 20.6, "600 K": 23.7, "1000 K": 24.5}, "isochoric_specific_heat_at_298_K_J_per_g_K": 0.509, "mean_on_site_force_constant_N_per_m": {"Pd": 369, "Rh": 585, "F": 138}, "rms_displacement_along_one_axis_at_298_K_Å": null, "rms_displacement_along_one_axis_at_0_K_Å": null, "rms_displacement_by_axis_at_298_K_Å": null}, "structure": {"cell": {"a": 4.931, "c": 13.945}, "sites": [["Pd", "3a", 0, 0, 0], ["Rh", "3b", 0, 0, 0.5], ["F", "18f", 0.0118, 0.341, 0.2477]], "relaxed_in": "r²SCAN", "starting_structure": "a calculated one from the Open Quantum Materials Database"}, "ground_state": {"method": "r²SCAN", "program": "dft", "energy_above_hull_meV_per_atom": 14, "magnetic_order": "antiferromagnetic"}, "notes_on_the_results": {"notes": ["With so small a gap the electrons are smeared by 0.15 eV, as a metal's are, which can put some of them across it.", "The band gap in r²SCAN is too small for Born charges, so the LO–TO splitting is left out near Γ, and the top of each band of modes may be too low. So may the highest frequency, and any gap between the bands may be too wide or not be real.", "No mode is imaginary at the wavevectors that were calculated. Between them the interpolation dips to 28i cm⁻¹ in a few modes, which is probably its own error. Calculated directly at q = (0, 1/5, 2/5), where it gave 27i, the lowest mode is 34 cm⁻¹.", "The zone's boundary is listed only where a wave doubles the cell. The softest mode there has 51% of its kinetic energy on Rh and 49% on F, and moves the atoms mostly perpendicular to c.", "The displacements are unsettled and may be far off, and the sums at 50 to 200 K are less sure than the rest, since they rest on the longest waves, which the interpolation makes too soft.", "The forces are those of its calculated antiferromagnetic order at 0 K.", "The remaining notes are on the crystal's structure and ground state.", "In its magnetic order, a distortion strains the crystal by up to 2.8% and shifts atoms by up to 0.05 Å, which is averaged out in the structure that is given.", "Without a U, the gap in r²SCAN of a compound with moments on an open d shell can be several times too narrow."]}, "run_times": {"this_property": ["r²SCAN single point, 150 runs (spin-polarised): from 33 s (16 atoms, 500 k-points) to 5.2 min (32 atoms, 588 k-points) on 16 vCPUs (AMD EPYC), summing to 4.2 h.", "phonopy, phonon spectrum and thermal properties from given force constants (8 atoms): 2 s on 4 vCPUs (AMD EPYC).", "phonopy, phonon density of states from given force constants (8 atoms): 2 s on 4 vCPUs (AMD EPYC).", "phonopy, phonon dispersion from given force constants (8 atoms): 2 s on 4 vCPUs (AMD EPYC).", "Together these used 68 vCPU-hours."]}}